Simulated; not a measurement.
{"formula": "WOI3", "space_group": "P4_2/mnm", "property": "effective masses", "method": {"name": "r²SCAN+U+rVV10 without spin–orbit coupling or phonons, as the bare bands' conductivity masses, averaged over each edge's carriers at 300 K", "program": "The DFT code and BoltzTraP2 26.3.1", "known_error": "We have no test on magnets, whose masses depend strongly on the functional and the U."}, "notes": ["A carrier's mass is the harmonic mean over directions.", "The distance to the next band is the least at one k-point, among the states within 0.1 eV of the edge.", "Spin–orbit coupling on its heavy atoms can change the masses markedly.", "The moments are held in their order, which a real crystal may have lost at 300 K. Another order, even of nearly the same energy, can halve or double a heavy mass.", "Values are capped at 50 mₑ. A heavier mass is only rough, and the interpolation's noise can make it far too light.", "These masses can depend strongly on the U, and with the same U two codes differed by a quarter in one of our tests. Real carriers in such a crystal may hop as small polarons, which are left out.", "Coordinates of k are in the reciprocal axes of the conventional cell.", "The remaining notes are on the crystal's structure and ground state.", "The magnetic orders were compared without spin–orbit coupling, which is strong on W, and can change which is lowest.", "r²SCAN+U+rVV10 can choose the wrong magnetic order, or give one to a crystal that really has none.", "A U can give moments to a compound with one d electron that really has none, as it does the metal SrVO₃, and VO₂, whose ions really pair."], "caution": "Some of these results are doubtful; see the notes after them.", "structure": {"cell": {"a": 12.693, "c": 3.784}, "sites": [["W", "4f", 0.116, 0.116, 0], ["O", "4g", 0.3888, 0.6112, 0], ["I", "4g", 0.1075, 0.8925, 0], ["I", "8i", 0.1089, 0.3273, 0]], "relaxed_in": "r²SCAN+U+rVV10 (U = 3 eV on W)", "starting_structure": "a calculated one from the Materials Project"}, "values": {"electron_mass_mₑ": 0.93, "electron_masses_by_direction_mₑ": {"in the ab plane": "over 50", "along c": 0.31}, "electron_density_of_states_mass_mₑ": 7.0, "effective_density_of_conduction_states_at_300_K_per_cm3": 4.6e+20, "conduction_bottom_at": "near k = (0.39, 0.39, 0.12)", "distance_to_the_next_conduction_band_of_its_spin_eV": 0.0, "hole_mass_mₑ": 0.93, "hole_masses_by_direction_mₑ": {"in the ab plane": "over 50", "along c": 0.31}, "hole_density_of_states_mass_mₑ": 2.9, "effective_density_of_valence_states_at_300_K_per_cm3": 1.2e+20, "valence_top_at": "Γ", "distance_to_the_next_valence_band_of_its_spin_eV": 0.06}, "ground_state": {"method": "r²SCAN+U+rVV10", "program": "dft", "energy_above_hull_meV_per_atom": 17, "magnetic_order": "antiferromagnetic"}, "notes_on_the_results": {"notes": ["Electrons, whose edge lies at a point near k = (0.39, 0.39, 0.12): 160 mₑ in the ab plane and 0.31 along c, with a harmonic mean of 0.93. Their density-of-states mass, with all bands and valleys, is 6.99 mₑ. At the edge's own wavevector, the next band of its spin lies 0.01 eV higher. Among the states within 0.1 eV of the edge, that vertical distance falls to zero.", "Holes, whose edge lies at Γ: 84 mₑ in the ab plane and 0.31 along c, with a harmonic mean of 0.93. Their density-of-states mass, with all bands and valleys, is 2.87 mₑ. At the edge's own wavevector, the next band of its spin lies 0.07 eV lower. Among the states within 0.1 eV of the edge, that vertical distance falls to about 0.06 eV.", "HSE06 puts the conduction bottom at Γ, so the electrons' masses may differ from these.", "The remaining notes are on the crystal's structure and ground state.", "Learned potentials relaxed some other structures of this formula and put them higher, and DFT didn't calculate them, so one may still be lower.", "A U works against bonds between atoms of Mo or W, and favours moments in their place. In this crystal, atoms of Mo or W have moments, and their polyhedra share edges or faces. Not all such neighbours really bond. But if these do, their moments, their couplings and the gap may be false, and a form with shorter bonds may be more stable. An oxide may also seem much more stable than it is: of 36 with such moments, the U lowered the energy above the hull in 28, and by over 100 meV per atom in 11.", "The gap in r²SCAN+U+rVV10 may be too narrow, but a U on Mo or W can also open a gap in a crystal that is really a metal."]}, "run_times": {"this_property": ["r²SCAN+U+rVV10 single point with band energies, 7 runs (20 atoms, 90 k-points, spin-polarised): from 24 s (bands at 1 k-point) to 2.9 min (bands at 320 k-points) on 16 vCPUs (AMD EPYC), summing to 11 min.", "BoltzTraP2, band interpolation and Boltzmann transport (20 atoms, 18 bands, 614 irreducible k-points): 15 s on 4 vCPUs (AMD EPYC).", "Together these used 2.9 vCPU-hours."]}}